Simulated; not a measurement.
{"formula": "Ba2LaAl2Sb4", "space_group": "C2/m", "property": "relaxed structure and formation energy", "method": {"name": "r²SCAN+rVV10", "program": "dft"}, "notes": ["A learned potential took the relaxation's first steps, and DFT finished it. No distortion of lower symmetry was looked for, except any that an order of spins or orbitals brings, so the crystal may be unstable against one.", "The values with spin–orbit coupling rest on a further run, with no atom moved. All the others leave it out.", "The hull is built from a list of measured and predicted phases of these elements, in the same method. Most of those were relaxed by a learned potential and then loosely by DFT, which in a few left the potential's cell as it was.", "The states at the Fermi level are averaged over about 0.1 eV.", "A label such as Sb1 counts that element's sites, in the structure's order.", "Our list of phases has no other structure of this formula, so none was compared."], "values": {"formation_energy_eV_per_atom": -0.926, "energy_above_hull_meV_per_atom": 62, "cohesive_energy_eV_per_atom": 3.97, "band_gap_eV": 0.0, "states_at_fermi_level_per_eV_per_atom": 0.43, "unenhanced_sommerfeld_coefficient_mJ_per_K2_per_mol_of_atoms": 1.02, "density_g_per_cm3": 5.34, "volume_Å3_per_atom": 32.96, "magnetic_order": "none", "formation_energy_with_spin_orbit_eV_per_atom": -0.927, "band_gap_with_spin_orbit_eV": 0.0, "states_at_fermi_level_with_spin_orbit_per_eV_per_atom": 0.43, "dimensions_of_bonding": 3, "is_polar": false, "nearest_neighbours_Å": {"Al–Sb": 2.68, "La–Sb": 3.24, "Ba–Sb": 3.55}, "neighbours": {"Ba": "7 Sb at 3.55 to 3.70 Å, 3 Al (1 at 3.99 and 2 at 4.05 Å) and 1 Ba at 4.09 Å", "La": "6 Sb (4 at 3.24 and 2 at 3.32 Å) and 4 Al at 3.74 Å", "Al": "4 Sb (1 at 2.68, 2 at 2.77 and 1 at 2.78 Å), 2 Al at 3.40 Å and 2 La at 3.74 Å", "Sb1": "3 Al (2 at 2.77 and 1 at 2.78 Å), 1 La at 3.32 Å and 3 Ba (2 at 3.61 and 1 at 3.70 Å)", "Sb2": "1 Al at 2.68 Å, 2 La at 3.24 Å and 4 Ba (2 at 3.55 and 2 at 3.68 Å)"}, "shortest_distances_of_other_pairs_Å": {"Sb–Sb": 3.73}, "lowest_mixture_of_other_formulas": [{"formula": "Ba7Al4Sb9", "space_group": "Pmmn", "share_of_atoms": 0.635, "formation_energy_eV_per_atom": -0.989, "structure_is_from": "the Materials Project"}, {"formula": "LaSb", "space_group": "Fm-3m", "share_of_atoms": 0.222, "formation_energy_eV_per_atom": -1.52, "structure_is_from": "the Materials Project"}, {"formula": "AlSb", "space_group": "F-43m", "share_of_atoms": 0.095, "formation_energy_eV_per_atom": -0.238, "structure_is_from": "the Materials Project"}, {"formula": "Al", "share_of_atoms": 0.048}], "energy_above_that_mixture_meV_per_atom": 62}, "structure": {"cell": {"a": 16.675, "b": 4.649, "c": 8.131, "beta": 109.74}, "sites": [["Ba", "4i", 0.1294, 0, 0.5608], ["La", "2a", 0, 0, 0], ["Al", "4i", 0.3257, 0, 0.0091], ["Sb", "4i", 0.2101, 0, 0.1887], ["Sb", "4i", 0.4791, 0, 0.2599]], "relaxed_in": "r²SCAN+rVV10", "before_relaxation": {"source": "a calculated one from the Alexandria database", "space_group": "C2/m", "cell": {"a": 16.71, "b": 4.791, "c": 8.094, "beta": 109.53}, "sites": [["Ba", "4i", 0.1317, 0, 0.5705], ["La", "2a", 0, 0, 0], ["Al", "4i", 0.3257, 0, 0.0023], ["Sb", "4i", 0.2093, 0, 0.1866], ["Sb", "4i", 0.4804, 0, 0.2597]]}}, "notes_on_the_results": {"notes": ["The formation energy is relative to bcc Ba, double hcp La, fcc Al and rhombohedral Sb.", "No moments survive from a start with parallel spins."], "on_the_method": {"known_error": "On compounds with a large volume per atom in our tests, it missed measured formation enthalpies by 0.06 eV per atom and volumes by 1.7% on average. Its competing phases and elements may have used any of our builds. Put on one zero, their energies agreed within 0.13 meV per atom in nine of ten, but about one magnetic run in fifty ended in another state."}}, "run_times": {"relaxation_and_ground_state": ["The learned potential PET-MAD, first guess at the structure, which DFT may not use (9 atoms): 19 s on 4 vCPUs (AMD EPYC).", "r²SCAN+rVV10 single point, 2 runs (9 atoms): 14 s (135 k-points, light settings) and 20 s (36 k-points, spin-polarised) on 4 vCPUs (AMD EPYC).", "r²SCAN+rVV10 single point, 2 runs (9 atoms): 6 s (135 k-points, spin-polarised, light settings) and 14 s (324 k-points) on 16 vCPUs (AMD EPYC).", "r²SCAN+rVV10 relaxation, 2 runs (9 atoms): 18 s (128 k-points, 7 steps) and 26 s (324 k-points, 6 steps) on 16 vCPUs (AMD EPYC).", "r²SCAN+rVV10 single point with band energies (9 atoms, 160 k-points, bands at 214 k-points): 12 s on 16 vCPUs (AMD EPYC).", "r²SCAN+rVV10 single point with density of states (9 atoms, 80 k-points, 640-point k-mesh for the density of states): 16 s on 16 vCPUs (AMD EPYC).", "r²SCAN+rVV10+SOC single point with density of states (9 atoms, 80 k-points, 640-point k-mesh for the density of states): 50 s on 16 vCPUs (AMD EPYC).", "Together these used 41 vCPU-minutes."]}}